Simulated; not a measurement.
{"formula": "CaGa2Se4", "space_group": "Fddd", "property": "point defect", "of": {"defect": "Ca vacancy", "site": ["Ca", "8b", 0.125, 0.125, 0.625]}, "method": {"name": "r²SCAN supercell at one k-point, searched from several starting structures in PBEsol, corrected for its size, and set against HSE06's band edges", "program": "VASP 6.6.1, with our DFT code for the band edges and the permittivity, and pydefect 0.10.1 for the correction", "known_error": "This sort of defect wasn't checked systematically, but donors' levels deeper than 0.1 eV were 0.4 eV from measured ones on average, and anion vacancies' 0.6 eV, and localised holes were up to 0.8 eV too deep; formation energies were 0.5 eV off for Schottky and Frenkel pairs, nearly all in halides, and a like calculation of neutral oxygen vacancies was 0.8 eV off."}, "notes": ["The remaining notes are on the crystal's structure and ground state.", "The gap in r²SCAN is typically 20 to 30% too narrow, by our tests."], "caution": "Some of these results are doubtful; see the notes after them.", "values": {"host_band_gap_eV": 3.03, "stable_charges": [2, 0, -1, -2], "transition_levels": [{"charges": "+2/0", "above_valence_band_eV": 0.53, "below_conduction_band_eV": 2.5}, {"charges": "0/-1", "above_valence_band_eV": 0.67, "below_conduction_band_eV": 2.36}, {"charges": "-1/-2", "above_valence_band_eV": 0.78, "below_conduction_band_eV": 2.25, "kind": "hole localised at the defect"}], "formation_energy_with_fermi_level_at_valence_band_top_eV": {"+4": null, "+3": 1.52, "+2": 0.86, "+1": 2.05, "0": 1.92, "-1": 2.59, "-2": 3.37}, "formation_energy_with_fermi_level_in_mid_gap_eV": 0.34, "growth_for_these_energies": {"favours_the_defect": "most", "chemical_potentials_from_elements_at_0_K_eV": {"Ca": -4.71}, "in_equilibrium_with": ["elemental Se", "solid Ga₂Se₃ from the Materials Project"]}, "opposite_growth": {"chemical_potentials_from_elements_at_0_K_eV": {"Ca": -3.84}, "in_equilibrium_with": ["solid CaSe from the Materials Project", "solid GaSe from the Materials Project"], "adds_to_formation_energy_eV": 0.87}, "unpaired_electrons": {"+2": 0, "0": 0, "-1": 1, "-2": 0}, "capture_of_a_carrier": {"charge_before": -1, "captures": "electron", "zero_phonon_line_eV": 2.25, "relaxation_energy_eV": 0.38, "mean_phonon_energy_meV": 21, "huang_rhys_factor": 18.4, "classical_barrier_to_nonradiative_capture_eV": 2.29, "emission_peak_if_radiative_eV": 1.87, "emission_width_at_300_K_eV": 0.34}}, "structure": {"origin_choice": 2, "cell": {"a": 12.737, "b": 21.107, "c": 21.213}, "sites": [["Ca", "8a", 0.125, 0.125, 0.125], ["Ca", "8b", 0.125, 0.125, 0.625], ["Ca", "16g", 0.125, 0.125, 0.3729], ["Ga", "32h", 0.0848, 0.3044, 0.2497], ["Ga", "32h", 0.1237, 0.2612, 0.7506], ["Se", "32h", 0.0021, 0.0932, 0.2486], ["Se", "32h", 0.016, 0.083, 0.7514], ["Se", "32h", -0.0016, 0.2502, 0.1631], ["Se", "32h", 0.0016, 0.2501, 0.6636]], "relaxed_in": "r²SCAN", "starting_structure": "a measured one from the Crystallography Open Database"}, "ground_state": {"method": "r²SCAN", "program": "our DFT code", "energy_above_hull_meV_per_atom": 0, "magnetic_order": "none"}, "notes_on_the_results": {"notes": ["Charges from +4 to −2 were calculated, in a supercell of 56 atoms whose images lie 12.3 Å apart. There, at one mean-value k-point, away from Γ, VASP relaxed 48 defect structures with PBEsol, and then, with r²SCAN, the best at each charge that the defect held. A relaxation stops, often at its first step in the second functional, once it is predicted to gain under 4 meV more in the first or 8 meV in the second, and that gain is counted. One that runs out of steps may have up to 50 meV left. The size correction (after Kumagai and Oba) uses a static permittivity of 9.8 to 12.6 by axis. Of three sites it is on the one that is lowest at a charge of −2, by 0.02 and 0.03 eV in PBEsol. Its other charges were started only there, and on another site its levels may differ.", "Aligned by the mean electrostatic potential, HSE06's valence-band top lies 0.28 eV below r²SCAN's, and its conduction-band bottom 0.31 eV above r²SCAN's, whose gap is 2.44 eV with the supercell's settings. Unless it is said below, a deep level stays put while those edges move, so its depth changes by that edge's shift.", "The level (+2/0) takes more than one electron at once (negative U), and there the charge +1 lies 0.66 eV higher. At the level (−1/−2) the hole is localised on a single Se (one with 1 Ca and 2 Ga neighbours). Its energy is taken from the orbital that it empties, in the distorted cell with that orbital filled, since r²SCAN would spread it out, and moves with the valence-band top from r²SCAN to HSE06.", "At a charge of −2, its 8 nearest Se (at first 3.15 to 3.18 Å away) move about 0.05 Å outwards. At a charge of 0, one Se atom nearby moves 1.5 Å, and then has 1 Se at 2.46 Å and 2 Ga at 2.53 to 2.65 Å. At a charge of +2, one Se atom nearby moves 4.2 Å, into the empty site, and then has 3 Se at 2.46 to 2.81 Å. At a charge of −1 the defect has the localised hole. 53% of its orbital is on one Se, with 10% on another Se nearby. The first Se's 2 bonds to Ga, of 2.40 Å, lengthen by 0.06 Å, and its bond to Ca, of 3.12 Å, lengthens by 0.08 Å. The Se moves 0.23 Å relative to those neighbours.", "At a charge of −1 the defect can capture an electron from the conduction-band bottom, which frees 2.25 eV. The atoms then move, by 3.9 amu^½ Å in mass-weighted distance, and give 0.38 eV to phonons, so the emission peaks at 1.87 eV. Of that relaxation, 0.10 eV is the correction for the cell's size, mostly for the ions' polarisation beyond it. The motion and its forces are only those within the cell. By the forces that set off that motion, the phonons' mean energy is 21 meV, and so the Huang–Rhys factor is 18. That makes the band 0.21 eV wide at half its height in the cold, and 0.34 eV at 300 K. The two states' parabolas cross 2.3 eV up, which is the classical barrier to capture without light. Any error in HSE06's gap passes into these energies. Stiff modes rule the phonons' mean energy, so the Huang–Rhys factor is a lower bound. In our tests in GaN, this method's emission peaks were 0.15 to 0.9 eV too low.", "At a charge of +4, +2 and 0 at least one starting structure didn't settle, or rearranged the whole cell, and is left out. At a charge of 0 or above, the vacancy's holes can bond the anions around it in many ways. So further starting structures brought those anions together, or moved one towards the empty site. The most promising new structures, if any, were also relaxed in r²SCAN, and count where it finds them clearly lower. A still lower one isn't ruled out.", "Where this defect's charge is +4, +3, +2 or +1, an atom has left its site, or a carrier lies some way off, so the defect has no clear centre. The size correction's point charge is then put at whichever of several places, among the defect's parts, makes the correction largest. One point charge describes so extended a defect only roughly, so those energies and their levels are less sure.", "With the Fermi level less than 1.35 eV below the conduction-band bottom its energy is below zero, so it would form until it had pushed the Fermi level back.", "At a charge of +3, where it isn't stable, the last carriers may be the band's own, which only so small a cell holds near the defect. The charge −1 is stable by only 0.05 eV, which is within this method's error, so it may not be stable at all. At a charge of +2 it has in effect become Se on Ca's site beside a vacancy of Se. No barrier to that change was calculated, so a plain vacancy may persist, with other levels. Only the nearest neighbours are listed, so longer bonds may be left out. HSE06 often makes so wide a gap too narrow, by a few tenths of an eV or, in the widest, by over 2 eV, so levels may lie further from one edge or both than is given, and one just inside the true gap may be missed. The edges' error also passes into the formation energies of charged states, and of those with a shallow or localised carrier.", "At one or more charges, the potentials at the distant atoms, on which the correction for the supercell's size is aligned, disagree among themselves. So that correction is unusually uncertain there, and the values that it's likeliest to spoil aren't given.", "The remaining notes are on the crystal's structure and ground state.", "An estimate puts this formula's other structure higher. It rests on a stored DFT result in our DFT code's r²SCAN+rVV10, shifted by a fit to the scale of our DFT code's r²SCAN. Only the shift depends on a structure that a learned potential relaxed."]}, "run_times": {"this_property": ["Our DFT code, r²SCAN single point (56 atoms, 2×2×2 k-mesh): 39 s on 4 vCPUs (AMD EPYC).", "Our DFT code, HSE06 single point with band energies (56 atoms, 4 k-points, bands at 3 k-points): 15 min on 32 vCPUs (AMD EPYC).", "Our DFT code, r²SCAN single point with band energies (56 atoms, 3×3×3 k-mesh, bands at 4 k-points): 35 s on 16 vCPUs (AMD EPYC).", "Our DFT code, r²SCAN DFPT Γ-point phonons, permittivity and Born charges with their ground state (56 atoms, 16 k-points, further k-points of its own for the field's response): 9.6 min on 16 vCPUs (AMD EPYC).", "pydefect, finite-size charge corrections, 54 runs: 2 to 4 s each on 4 vCPUs, summing to 2.6 min.", "Its runs, timed or not, include those on the perfect crystal, and any on an element, but not those behind its hull of competing phases."]}}